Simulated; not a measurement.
{"formula": "YPO4", "space_group": "I4_1/amd", "property": "relaxed structure and ground state", "method": {"name": "MS2", "program": "VASP 6.6.1", "in_general": "The crystal is relaxed with density functional theory in VASP, a plane-wave PAW code, using MS2, a meta-GGA functional, with spin. DFT starts from a learned potential's guess (PET-MAD or PET-OMat) where that lies near the starting structure, and from the starting structure too where the guess goes far. A few collinear magnetic orders are tried wherever a moment survives, and the relaxation keeps the starting symmetry unless such an order lowers it. All this is at 0 K, for perfectly ordered crystals, without zero-point energy, spin–orbit coupling, a Hubbard U or long-range dispersion forces. VASP gives the energies, forces and stresses, and our own optimiser moves the atoms and the cell, with the stress corrected for the finite cutoff. In our tests, runs on one structure settled in states up to 0.17 eV per atom apart, and volumes were up to 8% too small."}, "values": {"volume_Å3_per_atom": 11.94, "density_g_per_cm3": 4.26, "formation_energy_eV_per_atom": -3.137, "band_gap_eV": 6.4, "least_direct_gap_eV": 6.61, "magnetic_order": "none"}, "structure": {"origin_choice": 2, "cell": {"a": 6.905, "c": 6.012}, "sites": [["Y", "4a", 0, 0.75, 0.125], ["P", "4b", 0, 0.25, 0.375], ["O", "16h", 0, 0.0755, 0.2153]], "relaxed_in": "MS2", "starting_structure": "a measured one from the Crystallography Open Database", "before_relaxation": {"space_group": "I4_1/amd", "origin_choice": 2, "cell": {"a": 6.882, "c": 6.018}, "sites": [["Y", "4a", 0, 0.75, 0.125], ["P", "4b", 0, 0.25, 0.375], ["O", "16h", 0, 0.0749, 0.2147]]}}, "measured": ["Measured at an unlisted temperature: a = 6.882 Å and c = 6.018 Å (Milligan et al., Inorganica Chimica Acta 60, 39, 1982; COD 1530427). The relaxed volume is 0.6% larger. In the measured cell, the relaxed fractional coordinates put every atom within 0.01 Å of its measured place."], "notes_on_the_results": {"notes": ["Relaxed YPO₄: space group I4_1/amd, 12 atoms in the primitive cell, 11.94 Å³ per atom, 4.26 g/cm³", "Neighbours: Y has 8 O (4 at 2.31 and 4 at 2.37 Å) [distorted YO₈ triangular dodecahedron]. P has 4 O at 1.54 Å. O has 1 P at 1.54 Å and 2 Y at 2.31 and 2.37 Å. The shortest Y–Y distance is 3.77 Å.", "Formation energy: −3.137 eV per atom, from hcp Y (space group P6_3/mmc, ferromagnetic in MS2, unlike the real metal), black P (space group Cmce; measured enthalpies usually start from red P or else from white P, which lies higher) and O₂ molecules.", "Magnetism: no moments survive from a start with parallel spins.", "Band gap (MS2): 6.40 eV, indirect, from Γ to a point near k = (0.36, 0.36, 0). The least direct gap is 6.61 eV, at Γ. Here k is in the reciprocal axes of the conventional cell."]}, "run_times": {"this_calculation": ["VASP, MS2 single point, 2 runs (12 atoms): 94 s (32 k-points, spin-polarised, light settings) and 2.7 min (144 k-points) on 4 vCPUs (Intel Xeon).", "The learned potential PET-OMat, finite-difference Hessian to precondition DFT's relaxation (12 atoms): 11 s on 4 vCPUs (AMD EPYC).", "VASP, MS2 relaxation (12 atoms, 32 k-points, 3 steps): 3.0 min on 4 vCPUs (Intel Xeon).", "VASP, MS2 single point with band energies (12 atoms, 4×4×4 k-mesh, bands at 95 k-points): 8.5 min on 4 vCPUs (Intel Xeon).", "Together these used 64 vCPU-minutes."]}}